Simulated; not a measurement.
{"formula": "CdIn2S4", "space_group": "Fd-3m", "property": "orbital make-up of the electronic states", "method": {"name": "r²SCAN, with Löwdin's projections of the states", "program": "our DFT code", "known_error": "In our tests on 61 crystals, our DFT code and VASP agreed within 0.05 eV on a centre and 1 point on a share nine times in ten, but another choice of orbitals often changes a share by 10 to 60% of itself, and typically moves a centre by 0.1 eV, or by 0.3 for an early metal's d and 0.7 for a metal's p."}, "notes": ["Our DFT code projects the states on free atoms' orbitals, made orthogonal by Löwdin's method, and our own script averages over energy, so counts and shares are approximate.", "A shell's centre is the mean energy of the middle 80% of its filled states, over all its element's atoms, and its marks are the means around their 10% and 90% points. Its count includes its share of the bonds, so a formally empty shell has one too.", "In our tests against measurement (in arXiv:1505.05245 and arXiv:2007.11150), r²SCAN put the d states of Zn and Cd 1.6 to 3.2 eV too high.", "Energies are from the valence-band top, and states are counted down to −17 eV. A shell may have gaps between its marks, so its centre is a mean and needn't be a level. Weight in a distant band can pull a mark far out, and the centre too.", "The shares of the highest filled and the lowest empty state are means over any states that are degenerate with them. Those within 0.3 eV can differ, since a flatter band nearby can outweigh that state.", "These states are calculated without spin–orbit coupling, which would split In 5p.", "The remaining notes are on the crystal's structure and ground state.", "The gap in r²SCAN is typically 20 to 30% too narrow, by our tests."], "caution": "Some of these results are doubtful; see the notes after them.", "structure": {"origin_choice": 2, "cell": {"a": 10.919}, "sites": [["Cd", "8a", 0.125, 0.125, 0.125], ["In", "16d", 0.5, 0.5, 0.5], ["S", "32e", 0.2595, 0.2595, 0.2595]], "relaxed_in": "r²SCAN", "starting_structure": "a measured one from the Crystallography Open Database"}, "values": {"filled_shells": {"Cd 4d": {"electrons_per_atom": 10.0, "centre_eV": -7.55, "lower_mark_eV": -7.7, "upper_mark_eV": -7.2}, "In 5s": {"electrons_per_atom": 0.9, "centre_eV": -5.62, "lower_mark_eV": -12.5, "upper_mark_eV": -3.3}, "In 5p": {"electrons_per_atom": 1.5, "centre_eV": null, "lower_mark_eV": null, "upper_mark_eV": -1.3}, "S 3p": {"electrons_per_atom": 4.8, "centre_eV": -1.88, "lower_mark_eV": -4.7, "upper_mark_eV": -0.3}}, "shares_within_0.3_eV_of_the_valence_band_top_percent": {"S 3p": 96, "Cd 4d": 1, "In 5p": 1, "the rest": 2}, "shares_within_0.3_eV_of_the_conduction_band_bottom_percent": {"In 5s": 33, "S 3p": 8, "In 5p": 1, "the rest": 58}, "shares_of_the_highest_filled_state_percent": {"S 3p": 96, "Cd 4d": 1, "the rest": 2}, "shares_of_the_lowest_empty_state_percent": {"In 5s": 36, "S 3p": 1, "the rest": 63}}, "ground_state": {"method": "r²SCAN", "program": "our DFT code", "energy_above_hull_meV_per_atom": 0, "magnetic_order": "none"}, "notes_on_the_results": {"notes": ["Part of In 5p lies far down, among the s bands, which pull its lower mark down to −12.4 eV, and can pull its centre too, which comes out at −5.77 eV, so neither is given as a value.", "The rest of the states lies in shells that aren't named, such as most elements' outer s, or in no orbital, as between the atoms. At the conduction-band bottom it is so large that the named shells are a poor description. Most metals' empty p shells aren't projected on, so their neighbours' counts and shares take in part of that weight.", "The remaining notes are on the crystal's structure and ground state.", "Learned potentials relaxed some other structures of this formula and put them higher, and DFT didn't calculate them, so one may still be lower."]}, "run_times": {"this_property": ["Our DFT code, r²SCAN single point with density of states (14 atoms, 4×4×4 k-mesh, 9×9×9 k-mesh for the density of states): 9 s on 16 vCPUs (AMD EPYC)."]}}